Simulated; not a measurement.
{"formula": "Ru9Zn7Sb8", "space_group": "Fm-3m", "property": "plasma frequency and Fermi velocity", "method": {"name": "r²SCAN", "program": "The DFT code and BoltzTraP2 26.3.1", "known_error": "In our tests on 28 metals, its plasma frequencies missed the measured ones by 13% in the median and were mostly too high, most of all in the magnets Fe and FeSn, at 1.7 and 2.6 times the measured."}, "notes": ["BoltzTraP2 interpolated the bands from 145 irreducible k-points. The sums over the Fermi surface are at 300 K, without spin–orbit coupling. The plasma frequency is Drude's, unscreened. All electrons are taken to have one mean free path λ, which isn't calculated. Correlations that make electrons heavier are left out."], "structure": {"cell": {"a": 11.904}, "sites": [["Ru", "4a", 0, 0, 0], ["Ru", "32f", 0.3765, 0.3765, 0.3765], ["Zn", "4b", 0.5, 0.5, 0.5], ["Zn", "24d", 0, 0.25, 0.25], ["Sb", "8c", 0.25, 0.25, 0.25], ["Sb", "24e", 0.2263, 0, 0]], "relaxed_in": "r²SCAN", "starting_structure": "a measured one from the Crystallography Open Database"}, "values": {"plasma_frequency_eV": 2.01, "rms_fermi_velocity_1e5_m_per_s": 2.8, "resistivity_times_mean_free_path_1e-16_ohm_m2": 38.8}, "ground_state": {"method": "r²SCAN", "program": "dft", "energy_above_hull_meV_per_atom": 0, "magnetic_order": "none"}, "notes_on_the_results": {"notes": ["On their own k-mesh, these sums have 0.35 states per eV and atom at the Fermi level."]}, "run_times": {"this_property": ["r²SCAN single point with band energies, 7 runs (24 atoms, 5×5×5 k-mesh): from 11 s (bands at 16 k-points) to 61 s (bands at 320 k-points) on 16 vCPUs (AMD EPYC), summing to 4.3 min.", "BoltzTraP2, band interpolation and Boltzmann transport, 4 runs (24 atoms, 12 bands): from 3 s (29 irreducible k-points) to 5 s (145 irreducible k-points) on 4 vCPUs (Intel Xeon), summing to 16 s.", "Together these used 70 vCPU-minutes."]}}